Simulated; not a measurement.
{"formula": "Ag3Sn", "space_group": "Pmm2", "property": "Mössbauer parameters", "of": {"nucleus": "119Sn"}, "method": {"name": "r²SCAN", "program": "dft", "known_error": "In our tests its isomer shifts missed 27 measured ones by 0.12 mm/s on average, and its splittings were typically a quarter off, and too large for tin(II)."}, "notes": ["The parameters are for atoms at rest. Velocities are for the γ ray of 23.87 keV. The splitting has the sign of eQVzz, for the excited level's tabulated quadrupole moment Q of −132 mb (Stone, IAEA, INDC(NDS)-0833, 2021).", "The isomer shift is against CaSnO₃ or SnO₂, from the density at the nucleus by a straight line that is fitted to the measured shifts of 27 sites. How well it ranks similar crystals hasn't been tested.", "Spin–orbit coupling is left out, which can move the gradients at and beside Sn. In our tests it moved some heavy elements' by next to nothing, and Bi's in Bi₂Se₃ by over half.", "Where the asymmetry is near 1, the signs and Vzz's axis say little.", "The remaining notes are on the crystal's structure and ground state.", "r²SCAN puts grey tin, the reference for Sn, about 0.1 eV per atom too far below white tin, the metal (against the real difference in Mehl et al., arXiv:2010.07168). So a metal's formation energy can be about 0.1 eV too high for each Sn atom, as our fit to measured intermetallics also finds, with a wide scatter. That changes its energy above the hull only where elemental Sn is a competing phase."], "caution": "The crystal's structure or ground state is in some doubt; see the notes after the results.", "values": {"sites": {"Sn": {"isomer_shift_mm_per_s": 2.27, "quadrupole_splitting_mm_per_s": 0.56, "Vzz_1e21_V_per_m2": 5.85, "asymmetry": 0.99}}}, "structure": {"cell": {"a": 3.108, "b": 4.725, "c": 5.191}, "sites": [["Ag", "1a", 0, 0, 0], ["Ag", "1b", 0, 0.5, 0.3232], ["Ag", "1c", 0.5, 0, 0.4845], ["Sn", "1d", 0.5, 0.5, 0.8214]], "relaxed_in": "r²SCAN", "starting_structure": "a calculated one from the Alexandria database"}, "ground_state": {"method": "r²SCAN", "program": "dft", "energy_above_hull_meV_per_atom": 67, "magnetic_order": "none"}, "notes_on_the_results": {"notes": ["At Sn the asymmetry is so near 1 that the quadrupole splitting and Vzz have no sign.", "By Löwdin's projections, Sn's valence shell holds 1.64 s and 3.08 p electrons, of which the p orbital along the axis of Vzz holds 1.13 electrons, and the two across it 0.97 each on average. These counts move charge from anions to cations, so they compare only between sites with like neighbours, and to about 0.03 electron. In our tests an imbalance of under 0.2 electron followed the gradient poorly. In a few test crystals an s electron was worth about +3.6 mm/s of shift, and a p electron −0.4.", "The remaining notes are on the crystal's structure and ground state.", "Another structure of this formula, one built by analogy in space group Cmcm, lies 49 meV per atom below the crystal.", "Another structure of this formula, a measured one (COD 9011118) in space group Pmmn, lies 47 meV per atom below the crystal."]}, "run_times": {"this_property": ["r²SCAN single point with electric field gradients, 2 runs (4 atoms): 19 s (5,016 k-points) and 41 s (12,672 k-points) on 16 vCPUs (AMD EPYC).", "r²SCAN single point (4 atoms, 2,700 k-points): 52 s on 4 vCPUs (AMD EPYC).", "Together these used 19 vCPU-minutes."]}}